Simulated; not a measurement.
{"formula": "Ti2Ir2In", "space_group": "P4/mbm", "property": "relaxed structure and formation energy", "method": {"name": "r²SCAN", "program": "dft", "known_error": "On alloys and other crystals with few anions or none in our tests, it missed measured formation enthalpies by 0.05 eV per atom and volumes by 1.5% on average. Its competing phases and elements may have used any of our builds. Put on one zero, their energies agreed within 0.13 meV per atom in nine of ten, but about one magnetic run in fifty ended in another state."}, "notes": ["A learned potential took the relaxation's first steps, and DFT finished it. No distortion of lower symmetry was looked for, except any that an order of spins or orbitals brings, so the crystal may be unstable against one.", "The values with spin–orbit coupling rest on a further run, with no atom moved. All the others leave it out.", "The hull is built from a list of measured and predicted phases of these elements, in the same method. Most of those were relaxed by a learned potential and then loosely by DFT, which in a few left the potential's cell as it was.", "In our tests the cohesive energies of 22 transition metals missed by 0.4 eV per atom on average, and a compound carries its elements' errors in proportion.", "The states at the Fermi level are averaged over about 0.1 eV.", "The formation energy is relative to ω-Ti (lower in r²SCAN than its usual form), fcc Ir and tetragonal In.", "Our list of phases has no other structure of this formula, so none was compared."], "values": {"formation_energy_eV_per_atom": -0.752, "energy_above_hull_meV_per_atom": 28, "cohesive_energy_eV_per_atom": 5.96, "band_gap_eV": 0.0, "states_at_fermi_level_per_eV_per_atom": 0.68, "unenhanced_sommerfeld_coefficient_mJ_per_K2_per_mol_of_atoms": 1.59, "density_g_per_cm3": 11.95, "volume_Å3_per_atom": 16.54, "magnetic_order": "none", "formation_energy_with_spin_orbit_eV_per_atom": -0.749, "band_gap_with_spin_orbit_eV": 0.0, "states_at_fermi_level_with_spin_orbit_per_eV_per_atom": 0.68, "dimensions_of_bonding": 3, "is_polar": false, "nearest_neighbours_Å": {"Ti–Ir": 2.64, "Ir–In": 2.91}, "neighbours": {"Ti": "6 Ir (2 at 2.64 and 4 at 2.65 Å), 3 Ti (2 at 2.96 and 1 at 3.36 Å) and 4 In at 3.18 Å", "Ir": "6 Ti (2 at 2.64 and 4 at 2.65 Å), 3 Ir (1 at 2.84 and 2 at 2.96 Å) and 2 In at 2.91 Å", "In": "4 Ir at 2.91 Å, 2 In at 2.96 Å and 8 Ti at 3.18 Å"}, "lowest_mixture_of_other_formulas": [{"formula": "TiIr", "space_group": "Cmmm", "share_of_atoms": 0.4, "formation_energy_eV_per_atom": -0.957, "structure_is_from": "OQMD"}, {"formula": "Ti3Ir2In3", "space_group": "P-62m", "share_of_atoms": 0.32, "formation_energy_eV_per_atom": -0.617, "structure_is_by_analogy": true}, {"formula": "Ti2Ir3In2", "space_group": "R-3m", "share_of_atoms": 0.28, "formation_energy_eV_per_atom": -0.716, "structure_is_by_analogy": true}], "energy_above_that_mixture_meV_per_atom": 28}, "structure": {"cell": {"a": 7.479, "c": 2.957}, "sites": [["Ti", "4g", 0.1589, 0.6589, 0], ["Ir", "4h", 0.3658, 0.8658, 0.5], ["In", "2b", 0, 0, 0.5]], "relaxed_in": "r²SCAN", "before_relaxation": {"source": "a calculated one from the Alexandria database", "space_group": "P4/mbm", "cell": {"a": 7.525, "c": 2.97}, "sites": [["Ti", "4g", 0.1593, 0.6593, 0], ["Ir", "4h", 0.3669, 0.8669, 0.5], ["In", "2b", 0, 0, 0.5]]}}, "notes_on_the_results": {"notes": ["No lower state came from starting with parallel or opposed spins."]}, "run_times": {"relaxation_and_ground_state": ["The learned potential PET-MAD, first guess at the structure, which DFT may not use (10 atoms): 13 s on 4 vCPUs (AMD EPYC).", "r²SCAN single point, 10 runs: from 10 s (10 atoms, 192 k-points, light settings) to 32 s (20 atoms, 96 k-points, spin-polarised, light settings) on 4 vCPUs (AMD EPYC), summing to 3.4 min.", "r²SCAN single point (20 atoms, 96 k-points, spin-polarised, light settings): 17 s on 16 vCPUs (AMD EPYC).", "r²SCAN relaxation (10 atoms, 224 k-points, 5 steps): 20 s on 4 vCPUs (AMD EPYC).", "r²SCAN single point with band energies (10 atoms, 256 k-points, bands at 158 k-points): 10 s on 16 vCPUs (AMD EPYC).", "r²SCAN single point with density of states (10 atoms, 108 k-points, 864-point k-mesh for the density of states): 13 s on 4 vCPUs (AMD EPYC).", "r²SCAN+SOC single point with density of states (10 atoms, 108 k-points, 864-point k-mesh for the density of states): 19 s on 16 vCPUs (AMD EPYC).", "Together these used 29 vCPU-minutes."]}}